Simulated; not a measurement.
{"formula": "BaNd2PtO5", "space_group": "P4/mbm", "property": "Raman spectrum", "method": {"name": "harmonic modes at Γ, from force constants, Born charges and Raman tensors by perturbation theory in r²SCAN, with Placzek's formula for a powder's areas at 532 nm and 300 K, off resonance", "program": "Our DFT code, with our own scripts for the modes, their symmetries and their areas", "known_error": "In our tests on 40 insulators, half of 110 measured Raman lines were met within 1.4%, and nine in ten within 7%; the line of largest area was the one that is measured strongest in 8 of 10 crystals (whose spectra we took from memory), and no efficiency was set against a measured one."}, "notes": ["Strongest means of largest area. Widths aren't calculated, and a narrow line may stand taller.", "Only a few kinds of bond are examined in naming a mode's motion, so it may also stretch others.", "Our tests of these vibrations against measurement had no crystal with a partly filled 4f shell in the core.", "The values leave out spin–orbit coupling.", "The remaining notes are on the crystal's structure and ground state.", "Nd is calculated as trivalent, with its 4f electrons held in the core, so their moment and levels are left out. Its PAW file is pslibrary's, regenerated with an added f projector that was set by agreement with VASP.", "The gap in r²SCAN is usually too narrow, but the 4f levels that are left out, above all Pr's and Tb's, can really lie inside a wide gap, and make the real one narrower still.", "With spin–orbit coupling a gap in r²SCAN is usually too narrow, so it needn't be nearer the real one than the gap without.", "The ground state's values with spin–orbit coupling are our DFT code's without it, plus the changes that VASP finds in r²SCAN, since our DFT code can't add it with our PAW files that hold 4f electrons in the core."], "caution": "The crystal's structure or ground state is in some doubt; see the notes after the results.", "values": {"lines_allowed_by_symmetry": 12, "strongest_line_cm-1": 177, "strongest_line_percent_of_area": 51, "strongest_line_efficiency_1e-9_per_cm_per_sr": 200, "total_efficiency_1e-9_per_cm_per_sr": 390, "lines": [{"frequency_cm-1": 84, "symmetry": "B1g", "area_percent_of_strongest": "<1", "kinetic_energy_and_motion": "Nd 99%"}, {"frequency_cm-1": 120, "symmetry": "Eg", "area_percent_of_strongest": 10, "kinetic_energy_and_motion": "Nd 91%"}, {"frequency_cm-1": 161, "symmetry": "A1g", "area_percent_of_strongest": 1, "kinetic_energy_and_motion": "Nd 100%"}, {"frequency_cm-1": 177, "symmetry": "Eg", "area_percent_of_strongest": 100, "kinetic_energy_and_motion": "O 91%; turns PtO₄ groups"}, {"frequency_cm-1": 217, "symmetry": "B1g", "area_percent_of_strongest": 5, "kinetic_energy_and_motion": "O 99%; turns PtO₄ groups"}, {"frequency_cm-1": 233, "symmetry": "Eg", "area_percent_of_strongest": 1, "kinetic_energy_and_motion": "O 100%; turns PtO₄ groups"}, {"frequency_cm-1": 237, "symmetry": "B2g", "area_percent_of_strongest": 8, "kinetic_energy_and_motion": "Nd 98%"}, {"frequency_cm-1": 357, "symmetry": "A1g", "area_percent_of_strongest": 21, "kinetic_energy_and_motion": "O 100%; bends PtO₄ groups"}, {"frequency_cm-1": 370, "symmetry": "B2g", "area_percent_of_strongest": 7, "kinetic_energy_and_motion": "O 99%; bends PtO₄ groups"}, {"frequency_cm-1": 655, "symmetry": "Eg", "area_percent_of_strongest": 39, "kinetic_energy_and_motion": "O 100%; stretches Pt–O antisymmetrically"}, {"frequency_cm-1": 706, "symmetry": "A1g", "area_percent_of_strongest": 2, "kinetic_energy_and_motion": "O 100%; stretches Pt–O symmetrically"}, {"frequency_cm-1": 717, "symmetry": "B2g", "area_percent_of_strongest": "<1", "kinetic_energy_and_motion": "O 99%; stretches Pt–O symmetrically"}], "optical_modes_by_where_symmetry_allows_them": {"Raman": "3A1g + 2B1g + 3B2g + 4Eg", "infrared": "5A2u + 10Eu", "neither Raman nor infrared": "3A1u + 2A2g + 4B1u + B2u"}, "mean_electronic_permittivity": 5.22}, "structure": {"cell": {"a": 6.781, "c": 5.937}, "sites": [["Ba", "2a", 0, 0, 0], ["Nd", "4h", 0.1732, 0.6732, 0.5], ["Pt", "2d", 0, 0.5, 0], ["O", "2b", 0, 0, 0.5], ["O", "8k", 0.3603, 0.8603, 0.2525]], "relaxed_in": "r²SCAN", "starting_structure": "a measured one from the Crystallography Open Database"}, "ground_state": {"method": "r²SCAN", "program": "our DFT code", "energy_above_hull_meV_per_atom": 0, "magnetic_order_without_4f_moments": "none"}, "notes_on_the_results": {"notes": ["For the three strongest lines, the sites with at least 15% of the kinetic energy are: O2 (91%) in the Eg line at 177 cm⁻¹; O2 (100%) in the Eg line at 655 cm⁻¹; O2 (100%) in the A1g line at 357 cm⁻¹. An element's sites are numbered in the structure's order.", "A separate calculation of its harmonic spectrum, by frozen waves, found no imaginary mode at its own wavevectors.", "The remaining notes are on the crystal's structure and ground state.", "The crystal's relaxation began in space group P-4b2 with 18 atoms in the primitive cell, and ended within 0.03 Å of the higher symmetry of space group P4/mbm.", "The ground state's band edges weren't searched for again with spin–orbit coupling, so its gap with that may be too wide."]}, "run_times": {"this_property": ["Our DFT code, r²SCAN DFPT Γ-point phonons, permittivity and Born charges with their ground state (18 atoms, 36 k-points, 128-point k-mesh for the field's response in a reduced basis): 12 min on 16 vCPUs (Intel Xeon).", "Our DFT code, r²SCAN DFPT Raman tensors and χ⁽²⁾ with their ground state (18 atoms, 3×3×3 k-mesh, 6×6×6 k-mesh for the field's response in a reduced basis): 15 min on 16 vCPUs (Intel Xeon).", "Together these used 7.3 vCPU-hours."]}}